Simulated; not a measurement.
{"material": "amorphous SiO₂/largely crystalline HfO₂ with an oxide layer of 50% Al and 50% Tc", "family": "dipole layers between amorphous silica and largely crystalline hafnia", "design": {"dopant": "Tc", "codopant": "Al", "share": 50}, "added_cations_1e14_per_cm2": {"Al": 3.63, "Tc": 3.63}, "method": "Learned potentials made this structure. NEP89 quenched the two films, and PET-MAD relaxed them, and then, with every mass set to 25 u, melted the middle of the stack at 5000 K, held it at 3200 K for 4.5 ps, cooled it to 1400 K in 9 ps and then to 100 K, and relaxed it. r²SCAN at 500 eV (PAW, Γ point, dipole correction) then relaxed it for up to 12 steps, towards 0.12 eV/Å. Atoms tagged 0 stayed where the potentials put them, and those tagged 2 moved as one body. The undoped stacks' and crystalline oxides' values were calculated beforehand in the DFT code, with the same PAW files. A threshold shift is the vacuum step of a blank, which is the same stack with a layer of HfO₂, less this stack's. In trials with Tc alone, no chain of bonds joined the silica to the hafnia in 8 of 11 cells. The shift of such a cell is that of two separate faces with the oxide between them, and not of a bonded gate stack.", "check_against_measurements": "This method missed its check: for six elements, differences between mean shifts were 0.32 V off, where 0.25 was allowed and predicting no change gives 0.44. That supports a large change's direction, and not its size. The other quantities are unchecked. Measured with Al alone, in other stacks: +40 mV for each 10¹⁴/cm² (Suarez-Segovia et al., IEEE Electron Device Letters), and +0.12 V for 0.56 nm of its oxide (Zheng et al., IEEE Transactions on Electron Devices, 2022). No measured shift was compared for Tc.", "limits": "There is no silicon channel, gate metal or fixed charge, and the layer was put at the interface by hand. The potentials have no explicit long-range electrostatics. PET-MAD's energies favour large dipoles more than r²SCAN's do, so it probably exaggerates differences between layers. The slab's free faces can set its gap. The melt's height is fixed by an assumed volume for each oxide, which the added thickness mostly repeats.", "note": "This is one small glass. Its step scatters from glass to glass by 0.6 to 1.2 V, depending on the layer, so only the mean of many is a prediction. A state's shares are as the DFT code divides it among the atoms, and another division would give other shares.", "zero_of_the_shifts": "The blank only adds HfO₂ to HfO₂, which should shift nothing, yet its vacuum step lies 0.26 ± 0.05 V from that of the stack with no layer, for an unknown cause. So the zero of these shifts is unsure by about that much, and those from the blank were mostly more negative than the measured ones.", "r2SCAN": {"vacuum_step_hafnia_less_silica_eV": -1.737, "slab_gap_eV": 1.904, "highest_filled_state_shares": {"O": 0.95, "Si": 0.0, "Hf": 0.04, "Al": 0.01, "Tc": 0.0}, "lowest_empty_state_shares": {"O": 0.5, "Si": 0.0, "Hf": 0.01, "Al": 0.0, "Tc": 0.48}, "threshold_shift_V": 0.372, "largest_force_left_eV_per_angstrom": 0.128, "dopants": {"Al": {"effective_coordination_number": 4.64, "oxygen_bond_angstrom": 1.836, "share_of_its_oxygens_on_Si": 0.17, "share_of_its_oxygens_on_Hf": 0.78}, "Tc": {"effective_coordination_number": 3.9, "oxygen_bond_angstrom": 1.71, "share_of_its_oxygens_on_Si": 0.06, "share_of_its_oxygens_on_Hf": 0.31}}, "Si_O_Si_bridges": 46, "oxygens_on_one_Si": 4, "O_O_bonds": 0}, "structure_from_the_learned_potentials": {"cell_angstrom": [10.5, 10.5, 31.0], "elements": "O O O O O Si Si O Si Si Si Si O O O O O O Si O O O Si O Si Si O Si Si O O O O O O Si O O O O Si O O O O Si Si Si O O O Si Si Si O O O O O O O Si O O O Si O O Si Si O O Hf O O O Hf Hf O O O O Hf O O Hf O O Hf O Hf O O O Hf O O O O O Hf Hf O O O O O O O Hf O O O O O O O Hf Hf Hf Hf O O O O O Hf O O Hf Hf O O Hf Hf O O Hf Hf O Hf Hf O O O O O O Al Al Al Tc O O O O O O O O O O O Al O Tc Tc O O O Tc O", "tags": "0001110111010010110000111011001110100011000101001010110000100111100011111221121121211121112222111222211222222112111211222111222222121121121112211111111111111111111111111111", "positions_angstrom": [[0.65, 7.372, 8.949], [7.923, 1.244, 9.178], [8.606, 9.774, 6.165], [0.635, 9.447, 14.439], [3.004, 0.06, 11.254], [7.565, 7.009, 10.408], [7.054, 9.508, 6.608], [6.349, 7.857, 11.114], [8.198, 2.806, 9.527], [5.707, 6.435, 14.637], [3.577, 5.791, 7.54], [5.396, 8.291, 12.398], [9.646, 9.429, 8.473], [1.666, 3.479, 5.613], [8.95, 7.854, 10.452], [0.365, 2.667, 7.711], [3.276, 8.811, 14.903], [2.839, 5.378, 11.695], [6.63, 6.561, 7.343], [2.725, 1.775, 7.234], [2.504, 6.864, 6.941], [7.392, 6.573, 8.788], [0.51, 2.906, 11.089], [0.606, 3.704, 12.495], [5.534, 3.235, 11.296], [6.426, 0.661, 8.915], [5.405, 0.355, 10.086], [7.416, 4.922, 12.811], [10.016, 9.482, 6.904], [9.395, 3.806, 5.84], [9.569, 3.078, 10.347], [7.769, 5.752, 11.444], [5.248, 9.892, 12.455], [0.58, 0.2, 6.722], [4.824, 1.943, 11.969], [1.262, 1.297, 7.724], [8.175, 3.65, 8.153], [7.003, 2.709, 5.914], [6.875, 3.097, 10.406], [4.436, 3.888, 10.314], [0.353, 3.848, 6.564], [1.536, 0.612, 9.153], [5.041, 6.431, 7.632], [0.702, 1.344, 11.468], [3.737, 4.37, 6.794], [3.254, 6.348, 12.926], [5.783, 1.675, 6.223], [3.136, 2.977, 6.229], [6.06, 4.094, 12.538], [4.432, 2.27, 5.496], [4.411, 5.758, 13.925], [7.929, 3.869, 6.567], [2.968, 4.571, 10.319], [1.492, 0.167, 10.695], [6.676, 9.743, 8.18], [6.801, 7.912, 6.438], [5.627, 1.62, 7.858], [6.175, 0.134, 5.781], [3.923, 7.641, 12.19], [0.434, 5.36, 7.181], [0.163, 8.031, 6.488], [10.214, 8.487, 9.675], [0.64, 9.29, 10.747], [7.062, 5.662, 14.197], [0.656, 7.074, 16.334], [0.928, 6.899, 7.394], [2.892, 5.455, 8.971], [7.207, 5.324, 6.456], [4.566, 0.441, 11.453], [10.177, 3.806, 13.787], [1.754, 3.482, 10.222], [1.974, 6.523, 13.859], [4.223, 5.899, 17.661], [1.521, 0.237, 23.491], [10.265, 8.342, 25.501], [8.873, 3.291, 20.08], [9.819, 7.783, 20.378], [3.268, 1.654, 23.974], [6.88, 4.466, 18.348], [10.193, 1.506, 21.785], [6.77, 0.284, 25.446], [10.112, 2.282, 14.541], [10.266, 6.902, 23.978], [8.821, 8.821, 16.186], [8.134, 3.346, 16.191], [8.56, 4.952, 21.442], [5.017, 8.017, 23.687], [2.489, 9.688, 20.074], [8.624, 0.185, 21.381], [5.434, 9.334, 20.56], [5.018, 9.49, 25.076], [8.529, 5.488, 23.492], [3.268, 0.284, 25.447], [8.514, 8.014, 23.69], [1.893, 8.549, 18.634], [3.296, 4.101, 21.597], [1.35, 1.754, 19.962], [6.764, 8.343, 25.504], [5.017, 2.768, 23.684], [6.769, 5.533, 25.446], [5.018, 4.24, 25.075], [1.6, 5.506, 21.335], [3.316, 6.643, 21.792], [10.27, 5.533, 25.451], [3.268, 5.535, 25.449], [3.268, 8.344, 25.502], [8.529, 0.237, 23.492], [1.52, 5.487, 23.492], [10.27, 0.282, 25.449], [1.468, 0.293, 21.335], [6.892, 1.245, 21.842], [8.518, 2.766, 23.689], [0.029, 2.839, 17.381], [10.213, 6.611, 21.918], [6.648, 4.15, 21.146], [1.517, 8.015, 23.691], [3.539, 2.41, 17.811], [8.437, 9.723, 18.136], [3.266, 6.905, 23.976], [6.765, 6.904, 23.978], [1.518, 9.49, 25.077], [7.349, 8.119, 18.47], [5.058, 2.055, 20.023], [3.23, 1.307, 21.816], [5.022, 0.241, 23.491], [10.27, 3.093, 25.499], [8.518, 9.488, 25.076], [6.766, 3.094, 25.5], [1.521, 2.765, 23.687], [1.52, 4.239, 25.076], [3.105, 2.991, 19.939], [3.27, 3.093, 25.501], [3.445, 7.6, 18.063], [4.939, 5.468, 21.203], [6.767, 1.656, 23.976], [1.372, 4.17, 19.817], [1.65, 9.819, 17.046], [8.521, 4.239, 25.076], [5.072, 0.521, 21.339], [5.758, 6.56, 19.482], [6.965, 2.902, 19.484], [10.269, 1.652, 23.975], [5.019, 5.49, 23.49], [4.104, 4.688, 19.317], [9.273, 6.994, 14.24], [8.47, 6.222, 16.885], [8.871, 0.73, 16.679], [10.144, 8.936, 18.662], [6.507, 7.972, 20.372], [0.096, 2.969, 20.508], [1.612, 5.76, 15.364], [9.44, 2.313, 16.223], [0.227, 4.721, 14.977], [4.982, 2.183, 15.402], [4.496, 10.417, 16.893], [2.811, 5.279, 16.499], [1.161, 7.039, 19.835], [2.472, 0.96, 14.863], [8.691, 4.023, 13.222], [6.386, 1.743, 17.734], [10.401, 9.483, 21.386], [5.598, 6.408, 16.253], [5.941, 7.873, 13.873], [7.321, 6.196, 18.471], [6.598, 6.777, 21.826], [4.815, 1.572, 16.953], [9.45, 7.248, 15.871], [8.06, 8.829, 20.812], [8.18, 0.729, 19.46], [8.591, 6.184, 19.818], [2.034, 9.883, 15.289], [10.41, 4.18, 21.811]]}, "structure_after_r2SCAN": {"cell_angstrom": [10.5, 10.5, 31.0], "elements": "O O O O O Si Si O Si Si Si Si O O O O O O Si O O O Si O Si Si O Si Si O O O O O O Si O O O O Si O O O O Si Si Si O O O Si Si Si O O O O O O O Si O O O Si O O Si Si O O Hf O O O Hf Hf O O O O Hf O O Hf O O Hf O Hf O O O Hf O O O O O Hf Hf O O O O O O O Hf O O O O O O O Hf Hf Hf Hf O O O O O Hf O O Hf Hf O O Hf Hf O O Hf Hf O Hf Hf O O O O O O Al Al Al Tc O O O O O O O O O O O Al O Tc Tc O O O Tc O", "tags": "0001110111010010110000111011001110100011000101001010110000100111100011111221121121211121112222111222211222222112111211222111222222121121121112211111111111111111111111111111", "positions_angstrom": [[0.65, 7.372, 8.949], [7.923, 1.244, 9.178], [8.606, 9.774, 6.165], [0.267, 9.629, 14.003], [2.972, 0.132, 11.259], [7.547, 7.09, 10.363], [7.054, 9.508, 6.608], [6.342, 8.002, 10.994], [8.177, 2.81, 9.522], [5.608, 6.584, 14.566], [3.577, 5.791, 7.54], [5.374, 8.364, 12.272], [9.646, 9.429, 8.473], [1.666, 3.479, 5.613], [8.958, 7.873, 10.448], [0.365, 2.667, 7.711], [2.906, 9.071, 14.538], [2.942, 5.303, 11.669], [6.63, 6.561, 7.343], [2.725, 1.775, 7.234], [2.504, 6.864, 6.941], [7.392, 6.573, 8.788], [0.467, 2.927, 11.069], [0.497, 3.771, 12.45], [5.484, 3.262, 11.229], [6.426, 0.661, 8.915], [5.378, 0.395, 10.073], [7.24, 5.017, 12.743], [10.016, 9.482, 6.904], [9.395, 3.806, 5.84], [9.544, 3.102, 10.321], [7.661, 5.865, 11.428], [5.2, 9.949, 12.43], [0.58, 0.2, 6.722], [4.84, 1.985, 11.982], [1.262, 1.297, 7.724], [8.175, 3.65, 8.153], [7.003, 2.709, 5.914], [6.882, 3.114, 10.441], [4.391, 3.764, 10.163], [0.353, 3.848, 6.564], [1.536, 0.612, 9.153], [5.041, 6.431, 7.632], [0.646, 1.367, 11.453], [3.737, 4.37, 6.794], [3.193, 6.43, 12.799], [5.783, 1.675, 6.223], [3.136, 2.977, 6.229], [5.848, 4.282, 12.407], [4.432, 2.27, 5.496], [4.253, 5.958, 13.96], [7.929, 3.869, 6.567], [2.966, 4.523, 10.274], [1.462, 0.197, 10.693], [6.676, 9.743, 8.18], [6.801, 7.912, 6.438], [5.627, 1.62, 7.858], [6.175, 0.134, 5.781], [3.932, 7.662, 12.026], [0.434, 5.36, 7.181], [0.163, 8.031, 6.488], [10.225, 8.495, 9.674], [0.644, 9.302, 10.746], [6.898, 5.686, 14.177], [0.349, 7.506, 15.962], [0.928, 6.899, 7.394], [2.892, 5.455, 8.971], [7.207, 5.324, 6.456], [4.533, 0.505, 11.435], [9.985, 3.987, 13.654], [1.721, 3.48, 10.214], [1.809, 6.709, 13.538], [3.793, 6.393, 17.384], [0.963, 0.803, 23.02], [9.707, 8.908, 25.03], [8.321, 3.878, 19.627], [9.327, 8.302, 19.894], [2.71, 2.22, 23.504], [6.339, 4.97, 17.946], [9.608, 2.055, 21.312], [6.212, 0.85, 24.975], [9.916, 2.533, 14.539], [9.708, 7.468, 23.507], [8.474, 9.27, 15.777], [7.89, 3.863, 15.997], [7.999, 5.535, 20.947], [4.459, 8.583, 23.217], [1.916, 10.194, 19.616], [8.068, 0.758, 20.905], [4.95, 9.853, 20.104], [4.46, 10.056, 24.605], [7.971, 6.054, 23.021], [2.71, 0.85, 24.977], [7.956, 8.58, 23.219], [1.384, 9.052, 18.145], [2.728, 4.642, 21.212], [0.801, 2.285, 19.571], [6.206, 8.909, 25.033], [4.459, 3.334, 23.213], [6.211, 6.099, 24.976], [4.46, 4.806, 24.604], [1.061, 6.031, 20.874], [2.766, 7.203, 21.327], [9.712, 6.099, 24.98], [2.71, 6.101, 24.978], [2.71, 8.91, 25.031], [7.971, 0.803, 23.021], [0.962, 6.053, 23.021], [9.712, 0.848, 24.978], [0.9, 0.798, 20.88], [6.329, 1.779, 21.376], [7.96, 3.331, 23.218], [-0.491, 2.891, 17.372], [9.656, 7.167, 21.452], [6.096, 4.702, 20.73], [0.959, 8.581, 23.22], [2.889, 2.826, 17.47], [7.859, 10.175, 17.796], [2.708, 7.47, 23.506], [6.207, 7.47, 23.507], [0.96, 10.056, 24.606], [6.722, 8.602, 17.862], [4.513, 2.573, 19.604], [2.674, 1.836, 21.338], [4.464, 0.807, 23.02], [9.712, 3.659, 25.028], [7.96, 10.054, 24.606], [6.208, 3.66, 25.03], [0.962, 3.331, 23.217], [0.962, 4.805, 24.606], [2.56, 3.476, 19.586], [2.712, 3.659, 25.03], [2.953, 8.111, 17.612], [4.405, 6.021, 20.787], [6.209, 2.221, 23.505], [0.851, 4.692, 19.368], [1.25, 10.336, 16.525], [7.963, 4.805, 24.605], [4.522, 1.024, 20.882], [5.198, 7.072, 19.036], [6.41, 3.421, 19.072], [9.711, 2.218, 23.504], [4.461, 6.056, 23.019], [3.574, 5.187, 18.974], [8.931, 7.358, 13.875], [8.188, 6.701, 16.5], [8.087, 1.144, 16.28], [9.655, 9.456, 18.173], [6.0, 8.479, 19.828], [-0.461, 3.528, 20.039], [1.289, 6.121, 15.068], [8.985, 2.62, 16.08], [-0.077, 5.06, 14.744], [4.216, 3.058, 15.009], [3.958, 11.074, 16.162], [2.456, 5.65, 16.223], [0.64, 7.547, 19.353], [2.087, 1.19, 14.109], [8.493, 4.06, 13.074], [5.728, 2.392, 17.252], [9.806, 10.018, 20.948], [5.481, 6.746, 16.189], [5.932, 7.95, 13.742], [6.734, 6.713, 17.827], [6.104, 7.37, 21.346], [4.179, 2.221, 16.454], [9.142, 7.724, 15.478], [7.56, 9.454, 20.024], [7.622, 1.348, 18.992], [8.005, 6.789, 19.325], [1.673, 10.195, 14.776], [9.859, 4.741, 21.343]]}, "run_times": ["melt and quench of 2 cells with the learned potential PET-MAD, 64 runs (172 atoms): 3,551 to 6,414 s each on 4 vCPUs (AMD EPYC, Intel Xeon).", "r²SCAN relaxation, 128 runs (172 atoms): 168 to 1,793 s each on 16 vCPUs (AMD EPYC, Intel Xeon).", "HSE06 single point, 2 runs (172 atoms): 1,101 to 1,253 s each on 16 vCPUs (AMD EPYC, Intel Xeon)."]}